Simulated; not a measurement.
{"formula": "Sc5CCl8", "space_group": "C2/m", "property": "plasma frequency and Fermi velocity", "method": {"name": "r²SCAN", "program": "The DFT code and BoltzTraP2 26.3.1", "known_error": "In our tests on 28 metals, its plasma frequencies missed the measured ones by 13% in the median and were mostly too high, most of all in the magnets Fe and FeSn, at 1.7 and 2.6 times the measured."}, "notes": ["BoltzTraP2 interpolated the bands from 1397 irreducible k-points. The sums over the Fermi surface are at 300 K, without spin–orbit coupling. The plasma frequency is Drude's, unscreened. All electrons are taken to have one mean free path λ, which isn't calculated. Correlations that make electrons heavier are left out."], "caution": "Some of these results are doubtful; see the notes after them.", "values": {"plasma_frequency_eV": 1.89, "resistivity_times_mean_free_path_1e-16_ohm_m2": 42.5, "lowest_plasma_frequency_eV": 0.3, "highest_plasma_frequency_eV": 3.23, "resistivity_times_mean_free_path_along_best_axis_1e-16_ohm_m2": 14.6, "resistivity_times_mean_free_path_along_worst_axis_1e-16_ohm_m2": null}, "structure": {"cell": {"a": 17.993, "b": 3.533, "c": 12.121, "beta": 130.18}, "sites": [["Sc", "2a", 0, 0, 0], ["Sc", "4i", 0.1609, 0, 0.6718], ["Sc", "4i", 0.4894, 0, 0.6143], ["C", "2c", 0, 0, 0.5], ["Cl", "4i", 0.0256, 0, 0.2331], ["Cl", "4i", 0.3016, 0, 0.437], ["Cl", "4i", 0.3271, 0, 0.1662], ["Cl", "4i", 0.3687, 0, 0.8938]], "relaxed_in": "r²SCAN", "starting_structure": "a calculated one from the Materials Project"}, "ground_state": {"method": "r²SCAN", "program": "dft", "energy_above_hull_meV_per_atom": 5, "magnetic_order": "none"}, "notes_on_the_results": {"notes": ["The plasma frequency is 3.23 eV along b, 0.38 at 21° from the normal to the bc plane and 0.30 at 21° from c, with a root mean square of 1.89.", "The resistivity times λ is 14.6 × 10⁻¹⁶ Ω m² along b, 786 at 6° from the normal to the bc plane and 1300 at 6° from c, with a harmonic mean of 42.5. A product of over 999 isn't given as a value, since it is only rough, and the k-mesh's noise can make it far too low.", "Its free electrons move almost only along one direction. Such a metal often opens a gap by a Peierls distortion, which needs a larger cell or less symmetry than the relaxation allows."]}, "run_times": {"this_property": ["r²SCAN single point with band energies, 7 runs (14 atoms, 180 k-points): from 8 s (bands at 88 k-points) to 39 s (bands at 1,397 k-points) on 16 vCPUs (AMD EPYC), summing to 2.3 min.", "BoltzTraP2, band interpolation and Boltzmann transport, 4 runs (14 atoms, 4 bands): from 3 s (88 irreducible k-points) to 10 s (1,397 irreducible k-points) on 4 vCPUs (AMD EPYC), summing to 19 s.", "Together these used 38 vCPU-minutes."]}}